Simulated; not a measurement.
{"formula": "SrMn2Sb2", "space_group": "P-3m1", "property": "infrared spectrum", "method": {"name": "r²SCAN+rVV10, from the harmonic vibrations at Γ and the Born charges, with those charges from Berry phases, and with the electronic permittivity in HSE06", "program": "dft", "known_error": "In our tests of r²SCAN on 200 measured infrared and Raman lines of 41 crystals, half of the frequencies were within 1.6% and nine in ten within 7%, soft ones worst, but no intensity was compared with a measurement; none of those tests was on a magnet."}, "notes": ["In our tests HSE06's electronic permittivity was 5% below the measured one in MnO, and 7 to 25% below PBEsol+U's in four oxides.", "By symmetry, the optical modes are 2A1g + 2Eg, seen in Raman spectra alone; and 2A2u + 2Eu, seen in infrared spectra alone.", "Only a few kinds of bond are examined in naming a mode's motion, so it may also stretch others.", "The lines are at their harmonic, transverse frequencies. Stability away from Γ wasn't calculated. Intensities are areas, averaged over directions and for a mole of the formula as it's written. A relative one has the largest as 100, and is null where symmetry forbids the line. Brackets give the direction of the field that is absorbed. Only the main shares of the kinetic energy are given.", "The values leave out spin–orbit coupling.", "The remaining notes are on the crystal's structure and ground state.", "Without a U, the gap in r²SCAN+rVV10 of a compound with moments on an open d shell can be several times too narrow.", "With spin–orbit coupling a gap in r²SCAN+rVV10 is usually too narrow, so it needn't be nearer the real one than the gap without.", "r²SCAN+rVV10 can choose the wrong magnetic order, or give one to a crystal that really has none."], "structure": {"cell": {"a": 4.563, "c": 7.708}, "sites": [["Sr", "1a", 0, 0, 0], ["Mn", "2d", "1/3", "2/3", 0.3828], ["Sb", "2d", "1/3", "2/3", 0.7342]], "relaxed_in": "r²SCAN+rVV10", "starting_structure": "a calculated one from the Materials Project"}, "values": {"infrared_active_lines": 4, "strongest_line_cm-1": 179, "its_intensity_km_per_mol": 349, "total_intensity_km_per_mol": 705, "highest_polar_longitudinal_frequency_cm-1": 220, "lines": [{"frequency_cm-1": 68, "symmetry": "Eg", "relative_intensity": null, "raman_active": true, "kinetic_energy": "Sb 67%, Mn 33%"}, {"frequency_cm-1": 107, "symmetry": "Eu (⊥ c)", "relative_intensity": 21, "raman_active": false, "kinetic_energy": "Sr 78%"}, {"frequency_cm-1": 122, "symmetry": "A1g", "relative_intensity": null, "raman_active": true, "kinetic_energy": "Sb 75%, Mn 25%"}, {"frequency_cm-1": 133, "symmetry": "A2u (∥ c)", "relative_intensity": 57, "raman_active": false, "kinetic_energy": "Sr 79%, Sb 18%"}, {"frequency_cm-1": 174, "symmetry": "Eg", "relative_intensity": null, "raman_active": true, "kinetic_energy": "Mn 67%, Sb 33%", "motion": "stretches Mn–Sb"}, {"frequency_cm-1": 179, "symmetry": "Eu (⊥ c)", "relative_intensity": 100, "raman_active": false, "kinetic_energy": "Mn 61%, Sb 37%", "motion": "stretches Mn–Sb"}, {"frequency_cm-1": 180, "symmetry": "A1g", "relative_intensity": null, "raman_active": true, "kinetic_energy": "Mn 75%, Sb 25%", "motion": "stretches Mn–Sb"}, {"frequency_cm-1": 210, "symmetry": "A2u (∥ c)", "relative_intensity": 24, "raman_active": false, "kinetic_energy": "Mn 72%, Sb 27%", "motion": "stretches Mn–Sb"}]}, "ground_state": {"method": "r²SCAN+rVV10", "program": "dft", "energy_above_hull_meV_per_atom": 0, "magnetic_order": "antiferromagnetic"}, "notes_on_the_results": {"notes": ["The Born charges, as means over directions and each element's atoms, are 2.61 for Sr, 1.21 for Mn and −2.51 for Sb. A line's dipole needn't follow from the mean Born charges, since their principal values run from 2.15 to 3.54 for Sr."]}, "run_times": {"this_property": ["r²SCAN+rVV10 finite-difference Γ-point phonons with their ground state (5 atoms, 196 k-points, spin-polarised): 86 s on 16 vCPUs (Intel Xeon).", "r²SCAN+rVV10 single point with Berry-phase polarisation (5 atoms, 320 k-points, spin-polarised): 15 s on 4 vCPUs (Intel Xeon).", "r²SCAN+rVV10 single point with Berry-phase polarisation, 5 runs (5 atoms, 320 k-points, spin-polarised): 8 to 30 s each on 16 vCPUs, summing to 79 s.", "HSE06 single point (5 atoms, 75 k-points, spin-polarised): 17 s on 16 vCPUs (AMD EPYC).", "HSE06 DFPT permittivity and Born charges with their ground state (5 atoms, 75 k-points, 600-point k-mesh for the field's response in a reduced basis, 1,568-point k-mesh for the sum of the electric susceptibility, 18-point k-mesh for the exact exchange in that response, spin-polarised): 15 min on 32 vCPUs (Intel Xeon).", "Together these used 8.6 vCPU-hours."]}}